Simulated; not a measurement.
{"formula": "KSn2VBr8", "space_group": "P-1", "property": "electric field gradients and quadrupole couplings", "method": {"name": "r²SCAN+U+rVV10 (U = 1 eV on V)", "program": "dft", "known_error": "In our tests on 74 crystals, none a known magnet or with a U, 83 quadrupole couplings lay typically 10% from the measured ones, but small ones can be far off, and in four salts with nearly degenerate d orbitals Fe's Mössbauer splittings were mostly 1.6 to 3 times too large."}, "notes": ["The gradients are for atoms at rest. Vzz is the tensor's principal value of largest size. A coupling is the size of eQVzz/h, for the isotope's tabulated quadrupole moment Q (Stone, IAEA, INDC(NDS)-0833, 2021). A site's number counts its element's sites in the structure's order.", "Spin–orbit coupling is left out, which can move the gradients at and beside Sn. In our tests it moved some heavy elements' by next to nothing, and Bi's in Bi₂Se₃ by over half.", "The gradients are those of the magnetic state, whose order, uneven filling of the orbitals or slight distortion can give a site a gradient or an asymmetry that the structure's symmetry forbids. Where it makes a site's atoms differ, the largest is given. An NQR line leaves out the hyperfine field of that order, which would split it.", "The remaining notes are on the crystal's structure and ground state.", "In our tests on five chlorides and bromides, the gap in r²SCAN with a U was up to 1.5 eV too narrow.", "r²SCAN+U+rVV10 can choose the wrong magnetic order, or give one to a crystal that really has none."], "caution": "The crystal's structure or ground state is in some doubt; see the notes after the results.", "values": {"sites": {"K": {"Vzz_1e21_V_per_m2": -1.66, "asymmetry": 0.63, "isotope": "39K", "quadrupole_coupling_size_MHz": 2.42, "highest_NQR_line_MHz": 1.29}, "Sn": {"Vzz_1e21_V_per_m2": -7.11, "asymmetry": 0.24}, "V": {"Vzz_1e21_V_per_m2": -6.39, "asymmetry": 0.21, "isotope": "51V", "quadrupole_coupling_size_MHz": 8.04, "highest_NQR_line_MHz": 1.71}, "Br1": {"Vzz_1e21_V_per_m2": -14.5, "asymmetry": 0.63, "Vzz_axis": "at 89° to its shortest bond (to V)", "isotope": "79Br", "quadrupole_coupling_size_MHz": 109, "highest_NQR_line_MHz": 57.7}, "Br2": {"Vzz_1e21_V_per_m2": 19.4, "asymmetry": 0.58, "Vzz_axis": "towards a neighbouring V", "isotope": "79Br", "quadrupole_coupling_size_MHz": 145, "highest_NQR_line_MHz": 76.3}, "Br3": {"Vzz_1e21_V_per_m2": 16.8, "asymmetry": 0.79, "Vzz_axis": "at 17° to its shortest bond (to Sn)", "isotope": "79Br", "quadrupole_coupling_size_MHz": 126, "highest_NQR_line_MHz": 68.9}, "Br4": {"Vzz_1e21_V_per_m2": -20.0, "asymmetry": 0.38, "Vzz_axis": "at 90° to its shortest bond (to V)", "isotope": "79Br", "quadrupole_coupling_size_MHz": 149, "highest_NQR_line_MHz": 76.3}}}, "structure": {"cell": {"a": 6.895, "b": 6.857, "c": 8.537, "alpha": 89.02, "beta": 71.88, "gamma": 97.88}, "sites": [["K", "1a", 0, 0, 0], ["Sn", "2i", 0.3506, 0.4467, 0.2681], ["V", "1b", 0, 0, 0.5], ["Br", "2i", 0.1012, 0.7008, 0.6113], ["Br", "2i", 0.2268, 0.2119, 0.6317], ["Br", "2i", 0.2527, 0.5495, -0.0083], ["Br", "2i", 0.3191, 0.0395, 0.227]], "relaxed_in": "r²SCAN+U+rVV10 (U = 1 eV on V)", "starting_structure": "a calculated one from the Alexandria database"}, "ground_state": {"method": "r²SCAN+U+rVV10", "program": "dft", "energy_above_hull_meV_per_atom": 54, "magnetic_order": "antiferromagnetic", "kind_of_order_is_decided_in_this_method": false}, "notes_on_the_results": {"notes": ["By Löwdin's projections, Br2's p orbital along the axis of Vzz holds 1.72 electrons, and the two across it 1.88 each on average; Br3's p orbital along the axis of Vzz holds 1.66 electrons, and the two across it 1.86 each on average; Br4's p orbital along the axis of Vzz holds 1.94 electrons, and the two across it 1.74 each on average. These counts move charge from anions to cations, so they compare only between sites with like neighbours, and to about 0.03 electron. In our tests an imbalance of under 0.2 electron followed the gradient poorly.", "The remaining notes are on the crystal's structure and ground state.", "The crystal's relaxation moved far from the starting structure.", "The magnetic order is undecided, since the lowest states are too close to rank with confidence.", "The gap depends on the order: in r²SCAN+U+rVV10 and on the same k-points, another state, with a net moment of 2.0 μB per formula unit, has a gap that is 0.18 eV narrower.", "The electrons with a U may settle in several states, and this is the lowest that a search found in this cell."]}, "run_times": {"this_property": ["r²SCAN+U+rVV10 single point with electric field gradients (24 atoms, 60 k-points, spin-polarised): 2.9 min on 16 vCPUs (Intel Xeon).", "r²SCAN+U+rVV10 single point (24 atoms, 60 k-points, spin-polarised): 3.0 min on 16 vCPUs (Intel Xeon).", "Together these used 93 vCPU-minutes."]}}